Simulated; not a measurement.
{"material": "amorphous Sn₇₀Mg₃₀ oxide", "nominal_atomic_percent": {"Mg": 11.11, "O": 62.96, "Sn": 25.93}, "how_its_cells_were_made": "The learned potential PET-MAD-S 1.6 cooled 6 melts of about 100 atoms (starting temperature 3300 to 3800 K) at 72 to 84 K/ps, with its pressure corrected to DFT's, to 45% of their starting temperature, and then to 300 K in a few ps. VASP, in r²SCAN+rVV10 without spin, then relaxed each glass's atoms and volume at 0 K. Springs kept the hot anions from pairing. So fast a quench leaves more disorder than a real glass has, and the composition may really crystallise or unmix.", "cells": 6, "density": {"method": "The volume that VASP's r²SCAN+rVV10 gave after the learned potential's quench.", "known_error": "It was 4% from the measured density (root mean square) in 45 oxide glasses and dense films.", "g_per_cm3": 5.84}, "thermal_conductivity": {"method": "Calculated by the harmonic theory of Allen and Feldman, in r²SCAN+rVV10 without spin, by our plane-wave PAW DFT code. That relaxed each cell's atoms again at its volume, to 0.003 eV/Å, and found its force constants by perturbation theory, at 500 eV and Γ. They were interpolated to 4×4×4 wavevectors, with the long-ranged forces of the Born charges. A mode's diffusivity sums its couplings to the others by the heat flux, and we gave that sum's delta function a Gaussian's standard deviation of 1.1 to 1.2 meV, which is four spacings of the lower half of the modes. The modes have Bose–Einstein statistics, and the structure is frozen at every temperature. Anharmonicity, the long free paths of sound waves, any electrons' heat and a film's interfaces are left out.", "known_error": "It usually reads low, and it failed its check on films. For about 55 bulk oxide glasses at room temperature, it gave a median 0.8 of the measured value, and 0.65 to 1.1 for eight in ten. About a quarter of those were measured as diffusivities, which we multiplied by our own heat capacities. For 19 oxide and nitride films the median was 0.8 too, but that range was 0.5 to 1.6, and it predicted the changes between one laboratory's films no better than assuming none. In–Zn and In–Ga–Zn oxides read 0.45 to 0.75, and no oxide of Hf or Zr could be checked. Other temperatures are nearly unchecked, and the cold values can be much lower still, as Si₃N₄'s was at 100 K.", "numerical_tests": "In tests on three to fourteen oxide cells each, other k-points, a higher cutoff or HSE06 moved the value at 300 K by under 2%. Twice the atoms moved Al₂O₃'s by 2%, and SiO₂'s by −1 ± 8%. VASP's force constants, with our own sum, agreed within 3% in two cells.", "at_300_k_w_per_m_k": 0.857, "its_standard_error_over_the_cells": 0.01, "by_cell_at_300_k_w_per_m_k": {"1": 0.847, "2": 0.855, "3": 0.853, "4": 0.901, "5": 0.83, "6": 0.853}, "thermal_diffusivity_at_300_k_mm2_per_s": 0.341, "by_temperature_w_per_m_k": {"100 K": 0.438, "150 K": 0.603, "200 K": 0.719, "250 K": 0.8, "300 K": 0.857, "400 K": 0.926, "500 K": 0.964, "600 K": 0.987}}, "minimum_thermal_conductivity": {"method": "Cahill and Pohl's formula, for comparison, with the speeds of sound from Voigt's averages of VASP's r²SCAN+rVV10 elastic constants. For those a learned potential proposed how the ions follow a strain.", "known_error": "For about 75 oxides and nitrides, the value at 300 K was a median 1.0 times the measured one, and 0.7 to 1.6 for eight in ten. Such cells' Young's moduli average about a fifth under the measured ones, so the speeds are probably a tenth low.", "longitudinal_and_transverse_speeds_km_per_s": [5.62, 2.93], "at_300_k_w_per_m_k": 1.0, "at_high_temperature_w_per_m_k": 1.2}, "thermodynamics": {"method": "Our harmonic sums over the same r²SCAN+rVV10 modes of our DFT code, at constant volume.", "known_error": "They weren't checked against measurements. They leave out anharmonicity, expansion, the glass transition and the configurational entropy.", "heat_capacity_j_per_g_k": {"100 K": 0.169, "150 K": 0.261, "200 K": 0.335, "250 K": 0.39, "300 K": 0.43, "400 K": 0.481, "500 K": 0.51, "600 K": 0.528}, "vibrational_entropy_at_300_k_j_per_k_and_mole_of_atoms": 18.9, "zero_point_energy_mev_per_atom": 69.4}, "vibrations": {"method": "Our sums over the same harmonic r²SCAN+rVV10 modes and Allen–Feldman diffusivities of our DFT code, with the cells pooled. A participation ratio is 1 where all atoms share a mode's energy equally.", "known_error": "They weren't checked against measurements. In four cells of various glasses, VASP's wavenumbers agreed within about 5 cm⁻¹ (root mean square). So small a cell describes the lowest band poorly, and overstates a localised mode's participation ratio.", "columns": ["per cent of the modes", "their mean diffusivity in mm²/s", "per cent of the conductivity at 300 K", "their mean participation ratio at Γ", "per cent of the infrared intensity at Γ, by the Born charges of every cell"], "by_wavenumber_per_cm": {"0 to 50": [1.0, 1.26, 5.1, 0.23, 0.1], "50 to 100": [6.2, 0.582, 13.9, 0.25, 1.1], "100 to 150": [9.0, 0.466, 15.9, 0.29, 2.0], "150 to 200": [9.2, 0.394, 13.3, 0.37, 3.6], "200 to 250": [8.9, 0.342, 10.8, 0.39, 7.1], "250 to 300": [8.1, 0.307, 8.5, 0.4, 7.9], "300 to 350": [7.6, 0.267, 6.5, 0.36, 8.7], "350 to 400": [7.2, 0.243, 5.2, 0.33, 10.0], "400 to 450": [7.0, 0.242, 4.7, 0.31, 12.0], "450 to 500": [6.6, 0.259, 4.4, 0.29, 11.7], "500 to 550": [6.1, 0.255, 3.7, 0.27, 10.4], "550 to 600": [5.7, 0.239, 2.9, 0.24, 8.5], "600 to 650": [5.1, 0.223, 2.2, 0.22, 6.1], "650 to 700": [4.4, 0.187, 1.4, 0.17, 4.7], "700 to 750": [4.5, 0.138, 1.0, 0.12, 3.6], "750 to 800": [2.5, 0.095, 0.3, 0.07, 1.8], "800 to 850": [0.9, 0.033, 0.0, 0.03, 0.9], "850 to 900": [0.1, 0.006, 0.0, 0.02, 0.0]}}, "dielectric_response": {"method": "Perturbation theory in r²SCAN+rVV10 by our DFT code, on a shifted 2×2×2 mesh, with the ions' part from the harmonic modes at Γ. One soft mode can dominate that part in a cell, so these are medians over every cell.", "known_error": "These weren't themselves checked against measurements. In 356 oxide cells both constants were a median 2% above those of a method in VASP, whose static constant erred by about 25% against measured oxides. That one was 1.6 to 1.8 times too high for five of nine films with much La or Zr, and only 0.4 to 0.6 of the four highest measured constants, those of Nb₂O₅, SrTa₂O₆, LaLuO₃ and a bismuth borate.", "electronic_dielectric_constant": 3.94, "static_dielectric_constant": 14.1, "mean_born_charges_e": {"Mg": 2.15, "O": -2.02, "Sn": 3.99}}, "run_times": ["r²SCAN+rVV10 relaxation, perturbation theory with a field and Allen–Feldman sums in our DFT code, 6 runs (100 to 102 atoms): 576 to 633 s each on 16 vCPUs (AMD EPYC)."]}